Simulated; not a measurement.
{"formula": "Ba2CrThTe7", "space_group": "Pnma", "property": "magnetic ground state among collinear orders", "method": {"name": "r²SCAN+rVV10", "program": "dft", "known_error": "On metals of V to Ni other than oxides and halides in our tests, it told rightly whether a magnet has a net moment or is an antiferromagnet in 82 of 96, made strong magnets' net moments 14% too large on average, and gave moments to 13 of 22 that have no magnetic order. Its competing phases and elements may have used any of our builds. Put on one zero, their energies agreed within 0.13 meV per atom in nine of ten, but about one magnetic run in fifty ended in another state."}, "notes": ["The moments are spins alone, and a site's is that within a sphere whose radius is about 0.4 of its atom's shortest bond.", "Plain r²SCAN's moments in the antiferromagnetic metals that we tested were about right where the measured ones are large, but 1 to 2 μB too high where those are about 2 μB or less. Plain r²SCAN also gives moments, small or large, to many metals that have no magnetic order."], "caution": "Some of these results are doubtful; see the notes after them.", "structure": {"cell": {"a": 12.673, "b": 6.229, "c": 18.866}, "sites": [["Ba", "4c", 0.0535, 0.25, 0.2252], ["Ba", "4c", 0.1765, 0.25, 0.5571], ["Cr", "4a", 0, 0, 0], ["Th", "4c", 0.2099, 0.25, 0.8745], ["Te", "4c", 0.1707, 0.25, 0.0412], ["Te", "4c", 0.3644, 0.25, 0.417], ["Te", "4c", 0.458, 0.25, 0.6183], ["Te", "8d", 0.0755, 0.5004, 0.3989], ["Te", "8d", 0.1931, 0.001, 0.7286]], "relaxed_in": "r²SCAN+rVV10", "starting_structure": "a calculated one from the Materials Project"}, "values": {"magnetic_order": "antiferromagnetic", "kind_of_order_is_decided_in_this_method": true, "net_moment_μB_per_formula_unit": 0.0, "site_moments_μB": {"Cr": [3.09, -3.09]}, "with_spin_orbit": {"sizes_of_spin_moments_μB": {"Cr": 3.11}}, "without_it_on_the_same_k_points": {"sizes_of_spin_moments_μB": {"Cr": 3.1}}, "list_of_orders": [{"order": "the ground state's order (spins opposed in all of the Cr–Cr pairs at 3.13 Å and all at 11.35 Å)", "energy_meV_per_magnetic_atom": -27}, {"order": "spins opposed in all of the Cr–Cr pairs at 3.13 Å and half at 11.35 Å", "energy_meV_per_magnetic_atom": -26}, {"order": "spins opposed in all of the Cr–Cr pairs at 3.13 Å and none at 11.35 Å", "energy_meV_per_magnetic_atom": -26}, {"order": "spins opposed in half of the Cr–Cr pairs at 3.13 Å and all at 11.35 Å", "energy_meV_per_magnetic_atom": -14.6}, {"order": "parallel spins", "energy_meV_per_magnetic_atom": 0}]}, "ground_state": {"method": "r²SCAN+rVV10", "program": "dft", "energy_above_hull_meV_per_atom": 5}, "notes_on_the_results": {"notes": ["The values with spin–orbit coupling rest on a further run, with no atom moved and the spins started along c. All the others leave it out. ", "By their coarse meshes of k-points, the list's energies can be several meV off.", "Spins are opposed in all of the Cr–Cr pairs at 3.11 Å. The spins form alternating (011) layers, 3.0 Å apart.", "This is the lowest state found from ten collinear starts. The list's distances and energies, per Cr, are from rougher runs with fewer k-points, on the structure relaxed from parallel spins. With the two compared states relaxed and with the full k-points, this state lies 66 meV per Cr below parallel spins. The list leaves out further states, from −14.0 up."]}}